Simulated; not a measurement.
{"formula": "Sc6SbSe5", "space_group": "C2/m", "property": "relaxed structure and formation energy", "method": {"name": "r²SCAN", "program": "dft", "known_error": "On compounds other than oxides and halides in our tests, it missed measured formation enthalpies by 0.06 eV per atom and volumes by 1.6% on average. Its competing phases and elements may have used any of our builds. Put on one zero, their energies agreed within 0.13 meV per atom in nine of ten, but about one magnetic run in fifty ended in another state."}, "notes": ["A learned potential took the relaxation's first steps, and DFT finished it. No distortion of lower symmetry was looked for, except any that an order of spins or orbitals brings, so the crystal may be unstable against one.", "The values with spin–orbit coupling rest on a further run, with no atom moved. All the others leave it out.", "The hull is built from a list of measured and predicted phases of these elements, in the same method. Most of those were relaxed by a learned potential and then loosely by DFT, which in a few left the potential's cell as it was.", "In our tests the cohesive energies of 22 transition metals missed by 0.4 eV per atom on average, and a compound carries its elements' errors in proportion.", "The states at the Fermi level are averaged over about 0.1 eV.", "A label such as Sc1 counts that element's sites, in the structure's order.", "The formation energy is relative to hcp Sc (ferromagnetic in r²SCAN, unlike the real metal; the moments lower that metal by about 40 meV per Sc atom), rhombohedral Sb and trigonal Se.", "Our list of phases has no other structure of this formula, so none was compared."], "structure": {"cell": {"a": 6.776, "b": 11.738, "c": 6.789, "beta": 109.53}, "sites": [["Sc", "4i", 0.2569, 0, 0.7422], ["Sc", "8j", 0.2417, 0.329, 0.7393], ["Sb", "2a", 0, 0, 0], ["Se", "2d", 0, 0.5, 0.5], ["Se", "4g", 0, 0.3326, 0], ["Se", "4h", 0, 0.1635, 0.5]], "relaxed_in": "r²SCAN", "before_relaxation": {"source": "a calculated one from the Alexandria database", "space_group": "C2/m", "cell": {"a": 6.795, "b": 11.758, "c": 6.807, "beta": 109.46}, "sites": [["Sc", "4i", 0.2591, 0, 0.7432], ["Sc", "8j", 0.2405, 0.3291, 0.738], ["Sb", "2a", 0, 0, 0], ["Se", "2d", 0, 0.5, 0.5], ["Se", "4g", 0, 0.3321, 0], ["Se", "4h", 0, 0.1625, 0.5]]}}, "values": {"formation_energy_eV_per_atom": -1.681, "energy_above_hull_meV_per_atom": 41, "cohesive_energy_eV_per_atom": 4.96, "band_gap_eV": 0.0, "states_at_fermi_level_per_eV_per_atom": 0.55, "unenhanced_sommerfeld_coefficient_mJ_per_K2_per_mol_of_atoms": 1.3, "density_g_per_cm3": 5.13, "volume_Å3_per_atom": 21.21, "magnetic_order": "none", "formation_energy_with_spin_orbit_eV_per_atom": -1.679, "band_gap_with_spin_orbit_eV": 0.0, "states_at_fermi_level_with_spin_orbit_per_eV_per_atom": 0.55, "dimensions_of_bonding": 3, "is_polar": false, "nearest_neighbours_Å": {"Sc–Se": 2.69, "Sc–Sb": 2.85}, "neighbours": {"Sc1": "5 Se (1 at 2.69, 2 at 2.74 and 2 at 2.78 Å) and 1 Sb at 2.85 Å", "Sc2": "5 Se at 2.71 to 2.78 Å and 1 Sb at 2.86 Å", "Sb": "6 Sc (2 at 2.85 and 4 at 2.86 Å) [octahedron]", "Se1": "6 Sc (2 at 2.69 and 4 at 2.75 Å)", "Se2": "6 Sc at 2.78 Å", "Se3": "6 Sc (2 at 2.71, 2 at 2.74 and 2 at 2.76 Å)"}, "shortest_distances_of_other_pairs_Å": {"Sc–Sc": 3.76}, "lowest_mixture_of_other_formulas": [{"formula": "ScSe", "space_group": "P6_3/mmc", "share_of_atoms": 0.667, "formation_energy_eV_per_atom": -1.836, "structure_is_by_analogy": true}, {"formula": "Sc2SbSe", "space_group": "Pnma", "share_of_atoms": 0.333, "formation_energy_eV_per_atom": -1.494, "structure_is_by_analogy": true}], "energy_above_that_mixture_meV_per_atom": 41}, "notes_on_the_results": {"notes": ["Through its 5 Se, each Sc shares edges with 8 Sc, and corners with 9 Sc (Sc–Se–Sc 93 to 180°). That count leaves out Sb.", "The ScSe in the mixture lies 33 meV per atom below a measured form, which is in space group Fm-3m (COD 1537916).", "No lower state came from starting with parallel or opposed spins."]}, "run_times": {"relaxation_and_ground_state": ["The learned potential PET-MAD, first guess at the structure, which DFT may not use (12 atoms): 14 s on 4 vCPUs (AMD EPYC).", "r²SCAN single point (12 atoms, 32 k-points, spin-polarised): 53 s on 4 vCPUs (AMD EPYC).", "r²SCAN relaxation, 2 runs (12 atoms): 19 s (180 k-points, 5 steps) and 27 s (360 k-points, 4 steps) on 16 vCPUs (AMD EPYC).", "r²SCAN single point, 9 runs: from 12 s to 28 s (both of those: 12 atoms, 135 k-points, spin-polarised, light settings) on 16 vCPUs, summing to 2.8 min.", "r²SCAN single point, 2 runs (12 atoms, light settings): 14 s (160 k-points) and 18 s (135 k-points) on 4 vCPUs (AMD EPYC).", "r²SCAN single point with band energies (12 atoms, 192 k-points, bands at 269 k-points): 26 s on 16 vCPUs (AMD EPYC).", "r²SCAN single point with density of states (12 atoms, 80 k-points, 640-point k-mesh for the density of states): 13 s on 16 vCPUs (AMD EPYC).", "r²SCAN+SOC single point with density of states (12 atoms, 80 k-points, 640-point k-mesh for the density of states): 57 s on 16 vCPUs (AMD EPYC).", "Together these used 90 vCPU-minutes."]}}